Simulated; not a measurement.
{"material": "amorphous Ag₁₄Te₈₆", "nominal_atomic_percent": {"Ag": 14.0, "Te": 86.0}, "how_its_cells_were_made": "The learned potential PET-MAD-S 1.6 cooled 6 melts of about 100 atoms (starting temperature 800 to 900 K) at 6.5 to 7.1 K/ps, under 1 GPa and with its pressure corrected to DFT's, to 45% of their starting temperature, and then to 300 K in a few ps. VASP, in r²SCAN+rVV10 without spin, then relaxed each glass's atoms and volume at 0 K. The melts were cooled under a load, which was chosen to bring six trial glasses near their measured densities. So fast a quench leaves more disorder than a real glass has, and the composition may really crystallise or unmix.", "cell": "Number 5 of 6. One cell's values scatter about the glass's.", "atoms_in_the_cell": {"Ag": 14, "Te": 86}, "structure": {"method": "A learned potential's quench, last relaxed in r²SCAN+rVV10 by our DFT code.", "cubic_cell_side_angstrom": 14.858, "positions_angstrom": {"Ag": [[12.11, 0.32, 12.79], [13.36, 11.7, 13.68], [8.75, 3.48, 11.93], [1.79, 4.43, 5.14], [13.25, 9.86, 6.88], [10.62, 10.7, 7.68], [12.01, 0.01, 7.21], [3.44, 4.79, 1.72], [14.01, 9.13, 0.17], [3.9, 8.68, 10.43], [10.67, 1.73, 10.77], [10.08, 4.32, 5.07], [13.5, 1.66, 1.82], [2.71, 10.95, 5.56]], "Te": [[9.04, 3.64, 9.04], [13.23, 3.03, 9.91], [0.47, 3.88, 11.7], [3.71, 8.15, 14.5], [5.48, 13.88, 6.98], [6.19, 7.9, 9.04], [11.55, 10.93, 11.7], [11.97, 8.92, 9.38], [2.95, 12.88, 3.55], [0.17, 13.13, 0.63], [13.92, 7.21, 2.22], [14.05, 13.98, 11.31], [5.84, 5.69, 0.75], [1.43, 8.83, 3.64], [6.02, 7.83, 2.68], [7.72, 2.3, 5.15], [2.76, 2.11, 2.07], [11.8, 6.22, 8.11], [10.94, 2.71, 2.88], [5.35, 9.79, 5.18], [0.87, 14.86, 4.42], [9.71, 1.1, 0.29], [5.43, 11.74, 1.3], [1.44, 11.03, 12.73], [11.44, 10.22, 0.47], [12.93, 6.06, 5.56], [11.68, 11.35, 3.05], [11.95, 8.64, 4.42], [1.3, 0.07, 13.05], [7.95, 12.21, 10.7], [5.12, 1.22, 0.88], [1.41, 4.22, 7.86], [4.53, 13.69, 14.45], [12.39, 14.39, 0.64], [0.91, 11.31, 9.37], [4.75, 3.3, 12.88], [8.68, 11.32, 3.91], [9.33, 8.89, 5.86], [3.95, 4.96, 8.63], [9.23, 14.01, 12.99], [9.81, 14.56, 9.09], [11.85, 12.64, 9.5], [11.64, 5.64, 1.1], [7.59, 10.03, 12.48], [11.47, 2.72, 7.03], [0.7, 5.28, 0.95], [1.85, 10.06, 0.49], [14.64, 8.27, 12.36], [9.16, 12.66, 6.3], [3.14, 6.58, 4.03], [10.31, 0.35, 4.31], [3.4, 2.09, 4.95], [8.42, 8.71, 1.49], [3.25, 12.86, 10.09], [5.39, 5.67, 11.41], [7.23, 1.21, 12.7], [5.87, 14.6, 10.62], [12.94, 5.89, 12.62], [9.55, 6.19, 2.9], [8.5, 14.05, 2.48], [14.07, 2.11, 5.88], [9.09, 6.11, 7.03], [0.39, 7.94, 6.63], [14.72, 3.63, 3.19], [4.49, 7.17, 6.67], [2.33, 7.1, 12.23], [2.53, 9.43, 7.98], [14.58, 11.46, 3.0], [10.82, 7.78, 13.09], [6.88, 10.19, 7.46], [7.4, 1.65, 7.84], [9.46, 7.4, 10.67], [3.91, 1.92, 10.5], [0.02, 6.4, 9.03], [11.16, 2.93, 13.28], [5.48, 3.97, 5.04], [5.43, 14.02, 4.23], [14.48, 0.73, 8.95], [4.19, 10.94, 12.05], [7.88, 6.0, 12.67], [7.95, 11.36, 0.06], [0.25, 2.41, 14.11], [8.03, 4.08, 1.75], [13.03, 12.51, 6.09], [3.21, 0.45, 7.86], [0.81, 13.16, 6.76]]}}, "density": {"method": "The volume that VASP's r²SCAN+rVV10 gave after the learned potential's quench.", "known_error": "It was about 4% under the measured density in 32 chalcogenide glasses and films.", "g_per_cm3": 6.32}, "thermal_conductivity": {"method": "Calculated by the harmonic theory of Allen and Feldman, in r²SCAN+rVV10 without spin, by our plane-wave PAW DFT code. That relaxed the cell's atoms again at its volume, to 0.003 eV/Å, and found its force constants by perturbation theory, at 420 eV and Γ. They were interpolated to 4×4×4 wavevectors. The long-ranged forces of the Born charges are left out in this cell, where the filled and empty levels at that k-point, which may be a defect's, lie within 0.5 eV, and the levels there are smeared by 0.05 eV. A mode's diffusivity sums its couplings to the others by the heat flux, and we gave that sum's delta function a Gaussian's standard deviation of 0.26 meV, which is four spacings of the lower half of the modes. The modes have Bose–Einstein statistics, and the structure is frozen at every temperature. Anharmonicity, the long free paths of sound waves, any electrons' heat and a film's interfaces are left out.", "known_error": "It usually reads low, and it failed its check on changes. For about 35 chalcogenide glasses and films at room temperature, it gave a median of about 0.75 of the measured value, and 0.6 to 1.15 for eight in ten. Most bulk selenides read about 0.7, as did Ge₂Sb₂Te₅, the best-measured film, while one laboratory's films and two Te-rich glasses mostly read high. It followed the changes among bulk Ge–Ga–Se glasses, but among like tellurides it did worse than assuming none. Other temperatures are unchecked, and many such glasses soften or crystallise below 600 K.", "at_300_k_w_per_m_k": 0.165, "along_x_y_and_z_at_300_k_w_per_m_k": [0.15, 0.178, 0.166], "by_temperature_w_per_m_k": {"100 K": 0.155, "150 K": 0.161, "200 K": 0.163, "250 K": 0.164, "300 K": 0.165, "400 K": 0.165, "500 K": 0.166, "600 K": 0.166}}, "run_times": ["r²SCAN+rVV10 relaxation, perturbation theory and Allen–Feldman sums in our DFT code (100 atoms): 5,105 s on 16 vCPUs (AMD EPYC)."]}